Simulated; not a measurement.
{"formula": "Cr2MoSiO6", "space_group": "P1", "property": "refractive index and optical absorption", "method": {"name": "r²SCAN+U by independent particles, moved to HSE06's gap, without excitons, local fields, phonons or spin–orbit coupling", "program": "our DFT code", "known_error": "We have no test on magnets, and in our tests on 54 other crystals with direct gaps over 1.2 eV, it missed the refractive index measured below the gap by 3% on average."}, "notes": ["The onsets share the error of HSE06's gap. In our tests on 44 magnetic insulators of 3d metals, HSE06 missed the measured gap, mostly an edge of absorption, by 0.7 eV on average, and was usually too wide.", "Coordinates of k are in the reciprocal axes of the conventional cell.", "The remaining notes are on the crystal's structure and ground state.", "In r²SCAN+U, our DFT code puts Mo₂O₃, of which our lists have no measured sample, 0.2 eV per Mo below a mixture of Mo and MoO₂, with the metal at its fitted energy. VASP, whose U acts on other orbitals, puts it 0.1 eV above. So the energy of a reaction in which trivalent Mo changes its valence is unsure by a few tenths of an eV per Mo, which can bear on the energy above the hull.", "The gap in r²SCAN+U may be too narrow, but a U on Mo or W can also open a gap in a crystal that is really a metal.", "r²SCAN+U can choose the wrong magnetic order, or give one to a crystal that really has none."], "caution": "Some of these results are doubtful; see the notes after them.", "structure": {"cell": {"a": 4.957, "b": 4.966, "c": 5.391, "alpha": 64.11, "beta": 89.34, "gamma": 60.05}, "sites": [["Cr", "1a", 0, 0, 0], ["Cr", "1a", 0.492, 0.0294, 0.4666], ["Mo", "1a", 0.304, 0.4153, 0.8899], ["Si", "1a", 0.8036, 0.4056, 0.405], ["O", "1a", 0.0672, 0.2371, 0.2099], ["O", "1a", 0.1672, 0.2411, 0.6547], ["O", "1a", 0.4711, 0.4822, 0.2122], ["O", "1a", 0.5798, 0.5532, 0.6322], ["O", "1a", 0.7133, 0.853, 0.2055], ["O", "1a", 0.8853, 0.9466, 0.6627]], "relaxed_in": "r²SCAN+U (U = 1 eV on Cr and 2.7 eV on Mo)", "starting_structure": "a calculated one from the Alexandria database"}, "values": {"refractive_index_at_long_wavelengths": 2.18, "electronic_permittivity": 4.77, "refractive_index_at_589_nm": 2.3, "refractive_index_at_589_nm_by_polarisation": {"at 20° from c": 2.24, "at 29° from a": 2.27, "at 61° from b": 2.38}, "birefringence_at_long_wavelengths": 0.065, "birefringence_at_589_nm": 0.141, "abbe_number": null, "onset_of_direct_absorption_at_1_per_μm_eV": 2.47, "onset_above_band_gap_eV": 0.29, "onset_of_direct_absorption_at_10_per_μm_eV": 2.85, "direct_absorption_at_589_nm_per_μm": 0, "efficiency_of_an_ideal_solar_cell_0.5_μm_thick_by_direct_absorption_percent": 11.0}, "ground_state": {"method": "r²SCAN+U", "program": "our DFT code", "energy_above_hull_meV_per_atom": 175, "magnetic_order": "ferrimagnetic"}, "notes_on_the_results": {"notes": ["Every transition is moved up by 1.40 eV, which makes the least direct gap 2.45 eV, as in HSE06. The band gap in HSE06 is 2.18 eV, and without phonons nothing is absorbed between the two.", "The transition across r²SCAN+U's least direct gap, at a point near k = (−0.04, 0.34, 0.29), is weak: its Kane energy 2|p|²/m is 0.08 eV, as a mean over polarisations. No transition at that point up to 3.0 eV higher has a mean Kane energy of 1 eV.", "Some polarisation reaches 1 per μm at 2.45 eV, and at 2.65 eV all of them do, a spread of 0.20 eV. The first polarisation lies at 15° from a and the last at 17° from c, 85° apart.", "Up to 9 eV, the mean ε₂, smoothed by 0.1 eV, has peaks of 1.7 at 3.1 eV, 3.7 at 5.7 eV and 5.3 at 7.7 eV.", "The mean index rises by 0.1779 from 656 to 486 nm, for an Abbe number of 7.3, which doesn't count, since the crystal absorbs at or near those wavelengths.", "Sunlight (AM1.5G) offers 11.0 mA/cm² above the band gap of 2.18 eV, of which a film 500 nm thick on a mirror, with no reflection at its front, absorbs 6.4 by direct transitions. With only the radiative loss of a perfect absorber with that gap, a film's efficiency would be 11.0%. That is as uncertain as the absorption near the edge.", "The shift exceeds the gap that it corrects, so the strength of the absorption near the edge is uncertain. Where that absorption is strong, the index is uncertain too, even at long wavelengths. In a magnet one shift for all transitions is crude, and those within an ion's own shell, which colour many such crystals, are missing.", "HSE06 can hold up moments and open a false gap in a compound of a 4d or 5d metal that is really a metal, as many ruthenates and molybdates are.", "The remaining notes are on the crystal's structure and ground state.", "The lowest calculated mixture of competing phases rests on the fitted energy of Mo, with which that metal's compounds are usually off by 0.1 eV for each of its atoms, and seldom by over 0.3. Alloys and other metal-rich compounds of Mo are left out in r²SCAN+U, and one of them might lower the mixture."]}, "run_times": {"this_property": ["Our DFT code, HSE06 single point with band energies (10 atoms, 80 k-points, bands at 8 k-points, spin-polarised): 38 s on 16 vCPUs (AMD EPYC).", "Our DFT code, r²SCAN+U single point with independent-particle optics, 2 runs (10 atoms, 432 k-points, spin-polarised): 70 s (1 k-point for the optics, 28 empty bands) and 4.8 min (40 empty bands, k·p interpolation between the k-points) on 16 vCPUs (AMD EPYC).", "Together these used 1.7 vCPU-hours."]}}